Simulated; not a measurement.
{"formula": "Bi5MnFe4O15", "space_group": "P1", "property": "magnetic ground state among collinear orders", "method": {"name": "r²SCAN+U (U = 1.7 eV on Mn and 2.5 eV on Fe)", "program": "dft", "known_error": "On oxides and halides with a U in our tests, it told rightly whether a magnet has a net moment or is an antiferromagnet in 158 of 184, missed measured ordered moments by 0.3 μB on average, and gave an order to 10 of 11 that really have none. Its competing phases and elements may have used any of our builds. Put on one zero, their energies agreed within 0.13 meV per atom in nine of ten, but about one magnetic run in fifty ended in another state."}, "notes": ["The moments are spins alone, and a site's is that within a sphere whose radius is about 0.4 of its atom's shortest bond.", "A label such as Mn1 counts that element's sites, in the structure's order.", "The values with spin–orbit coupling rest on a further run, with no atom moved and the spins started along c. All the others leave it out.", "In our tests on oxides, the gap in r²SCAN with a U missed measured ones by 0.5 eV on average, and was about as often too wide as too narrow."], "caution": "Some of these results are doubtful; see the notes after them.", "values": {"magnetic_order": "ferrimagnetic", "kind_of_order_is_decided_in_this_method": true, "net_moment_μB_per_formula_unit": 0.0, "site_moments_μB": {"Mn1": 3.26, "Mn2": -3.26, "Fe1": -3.87, "Fe2": 3.91, "Fe3": -3.87, "Fe4": -3.89, "Fe5": 3.87, "Fe6": -3.89, "Fe7": 3.88, "Fe8": 3.9, "O1": 0.11, "O2": -0.03, "O3": -0.03, "O4": 0.03, "O5": -0.07, "O6": 0.1, "O7": -0.05, "O8": -0.04, "O9": -0.06, "O10": -0.06, "O11": -0.06, "O12": 0.06, "O13": -0.12, "O14": 0.04, "O15": -0.11, "O16": 0.04, "O18": 0.08, "O19": -0.04, "O20": 0.04, "O21": 0.06, "O22": 0.05, "O23": -0.09, "O24": 0.06, "O25": 0.06, "O26": 0.04, "O27": -0.04, "O28": 0.11, "O29": -0.07}, "with_spin_orbit": {"sizes_of_spin_moments_μB": {"Mn": 3.26, "Fe": 3.88}}, "without_it_on_the_same_k_points": {"sizes_of_spin_moments_μB": {"Mn": 3.26, "Fe": 3.89}}, "list_of_orders": [{"order": "the ground state's order (spins opposed in all of the Fe2–Mn2 pairs at 3.85 Å, all of the Fe4–Mn1 pairs at 3.86 Å, all of the Fe8–Mn2 pairs at 3.89 Å, all of the Fe6–Mn1 pairs at 3.89 Å, all of the Fe5–Fe6 pairs at 3.89 Å and all of the Fe4–Fe7 pairs at 3.90 Å)", "energy_meV_per_magnetic_atom": -162}, {"order": "spins opposed in all of the Fe2–Mn2 pairs at 3.85 Å, none of the Fe4–Mn1 pairs at 3.86 Å, all of the Fe8–Mn2 pairs at 3.89 Å, none of the Fe6–Mn1 pairs at 3.89 Å, all of the Fe5–Fe6 pairs at 3.89 Å and all of the Fe4–Fe7 pairs at 3.90 Å", "energy_meV_per_magnetic_atom": -149}, {"order": "spins opposed in all of the Fe2–Mn2 pairs at 3.85 Å, none of the Fe4–Mn1 pairs at 3.86 Å, all of the Fe8–Mn2 pairs at 3.89 Å, none of the Fe6–Mn1 pairs at 3.89 Å, none of the Fe5–Fe6 pairs at 3.89 Å and all of the Fe4–Fe7 pairs at 3.90 Å", "energy_meV_per_magnetic_atom": -137}, {"order": "Fe opposed to Mn (spins opposed in all of the Fe2–Mn2 pairs at 3.85 Å, all of the Fe4–Mn1 pairs at 3.86 Å, all of the Fe8–Mn2 pairs at 3.89 Å, all of the Fe6–Mn1 pairs at 3.89 Å, none of the Fe5–Fe6 pairs at 3.89 Å and none of the Fe4–Fe7 pairs at 3.90 Å)", "energy_meV_per_magnetic_atom": -33}, {"order": "parallel spins", "energy_meV_per_magnetic_atom": 0}]}, "structure": {"cell": {"a": 5.685, "b": 9.663, "c": 12.347, "alpha": 97.81, "beta": 101.87, "gamma": 105.3}, "sites": [["Bi", "1a", 0, 0, 0], ["Bi", "1a", 0.0851, 0.9003, 0.3008], ["Bi", "1a", 0.1927, 0.8003, 0.6008], ["Bi", "1a", 0.3003, 0.7031, 0.9038], ["Bi", "1a", 0.3947, 0.5962, 0.1981], ["Bi", "1a", 0.4961, 0.4981, 0.5048], ["Bi", "1a", 0.5838, 0.3966, 0.7941], ["Bi", "1a", 0.6963, 0.3022, 0.1008], ["Bi", "1a", 0.8023, 0.1993, 0.3968], ["Bi", "1a", 0.8874, 0.0983, 0.6983], ["Mn", "1a", 0.3182, 0.2461, 0.2707], ["Mn", "1a", 0.8192, 0.7436, 0.7692], ["Fe", "1a", 0.0163, 0.5463, 0.3678], ["Fe", "1a", 0.1013, 0.4442, 0.6664], ["Fe", "1a", 0.2053, 0.3437, 0.9642], ["Fe", "1a", 0.4027, 0.1419, 0.5638], ["Fe", "1a", 0.5143, 0.049, 0.8699], ["Fe", "1a", 0.605, 0.9454, 0.1662], ["Fe", "1a", 0.7015, 0.8417, 0.4669], ["Fe", "1a", 0.9085, 0.6448, 0.0667], ["O", "1a", 0.0279, 0.6307, 0.7138], ["O", "1a", 0.0372, 0.6381, 0.2356], ["O", "1a", 0.074, 0.4792, 0.0483], ["O", "1a", 0.0935, 0.4534, 0.507], ["O", "1a", 0.0984, 0.9737, 0.5034], ["O", "1a", 0.201, 0.9017, 0.8599], ["O", "1a", 0.2207, 0.4334, 0.8337], ["O", "1a", 0.2616, 0.2726, 0.6474], ["O", "1a", 0.2586, 0.4292, 0.3149], ["O", "1a", 0.2989, 0.2613, 0.1162], ["O", "1a", 0.3061, 0.774, 0.0962], ["O", "1a", 0.3814, 0.6958, 0.4558], ["O", "1a", 0.417, 0.2384, 0.4319], ["O", "1a", 0.435, 0.2271, 0.9204], ["O", "1a", 0.4578, 0.0786, 0.2501], ["O", "1a", 0.4911, 0.0607, 0.7113], ["O", "1a", 0.4878, 0.5646, 0.6987], ["O", "1a", 0.5833, 0.5003, 0.0518], ["O", "1a", 0.6392, 0.0381, 0.0372], ["O", "1a", 0.632, 0.0239, 0.5186], ["O", "1a", 0.686, 0.875, 0.85], ["O", "1a", 0.6804, 0.853, 0.309], ["O", "1a", 0.7308, 0.3727, 0.3018], ["O", "1a", 0.7705, 0.3005, 0.6492], ["O", "1a", 0.8341, 0.8394, 0.6421], ["O", "1a", 0.8421, 0.8284, 0.1178], ["O", "1a", 0.8765, 0.6793, 0.4511], ["O", "1a", 0.8927, 0.6577, 0.9055], ["O", "1a", 0.9064, 0.1733, 0.9042], ["O", "1a", 0.9587, 0.0946, 0.2574]], "relaxed_in": "r²SCAN+U (U = 1.7 eV on Mn and 2.5 eV on Fe)", "starting_structure": "a calculated one from the Materials Project"}, "ground_state": {"method": "r²SCAN+U", "program": "dft", "energy_above_hull_meV_per_atom": 16}, "notes_on_the_results": {"notes": ["By their coarse meshes of k-points, the list's energies can be several meV off.", "Its opposed Mn and Fe moments are equal, as in an antiferromagnet, and it counts as ferrimagnetic only because no symmetry relates their sites. Spins are opposed in all of the Fe2–Mn2 pairs at 3.85 Å and in all of the Fe4–Mn1 pairs at 3.86 Å. The pairs that O bridges at over 140° are Fe–O–Mn at 3.85 to 4.16 Å (149 to 157°), all opposed; and Fe–O–Fe at 3.89 to 4.10 Å (151 to 159°), all opposed.", "This is the lowest state found from 75 collinear starts. The list's distances and energies, per Mn or Fe atom, are from rougher runs with fewer k-points, on one structure close to the final one. With the two compared states relaxed and with the full k-points, this state lies 141 meV per Mn or Fe atom below parallel spins. The list leaves out further states, from −123 up.", "The electrons with a U may settle in several states, and this is the lowest that a search found in this cell."]}}